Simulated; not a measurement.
{"formula": "Au3Al", "space_group": "C2/m", "property": "optical response and colour of a metal", "method": {"name": "r²SCAN", "program": "dft", "known_error": "In our tests on 21 metals, its reflectance near 633 nm missed the measured one by 4 percentage points in the median, but by 19 to 28 in copper, TiN and AuAl₂, and in an earlier test by 38 in VN."}, "notes": ["The spectrum is that of independent particles, without local fields or spin–orbit coupling. The free electrons' damping isn't calculated, but taken as 0.1 eV. The transitions between bands are smeared by 0.1 eV, and their lifetimes, which would smooth peaks and dips, are left out.", "A reflectance is a flat surface's at normal incidence, and the colour is that of its mirror reflection in daylight. They and ε are means over polarisations. The film is free-standing and has that mean ε, and the sunlight is AM1.5G. The sphere is far smaller than the wavelength, and a value for a range is a mean over photon energy.", "r²SCAN puts the filled d bands of Au too high, so any transitions from them begin too low, in a true metal by some tenths of an eV.", "The lowest plasmon is taken as the first energy at which ε₁ rises through zero with an ε₂ under 2, or under 5 if that zero is sharp."], "caution": "The crystal's structure or ground state is in some doubt; see the notes after the results.", "values": {"unscreened_plasma_energy_of_free_electrons_eV": 7.25, "least_unscreened_plasma_energy_over_polarisations_eV": 6.37, "polarisation_of_plasmon_and_onset": "in the direction in which the crystal conducts best", "lowest_plasmon_eV": null, "interband_onset_eV": null, "reflectance_percent": {"450 nm": 60, "550 nm": 61, "633 nm": 69, "650 nm": 71}, "permittivity_at_633_nm": {"ε1": -12, "ε2": 14}, "interband_ε2": {"0.5 eV": 40, "0.75 eV": 33, "1 eV": 47, "1.25 eV": 27, "1.5 eV": 19, "2 eV": 13, "3 eV": 9.9, "5 eV": 4.6}, "plasmonic_quality_−ε1/ε2_at_633_nm": 0.83, "colour_CIELAB": {"L*": 83, "a*": 4, "b*": 3, "C*": 5}, "sunlight_absorbed_by_an_opaque_piece_percent": 27, "daylight_through_a_10_nm_film_percent": 29, "width_of_hyperbolic_range_eV": 0.0, "absorption_of_a_small_sphere_in_water_um2_per_um3": {"400 to 700 nm": 19, "700 to 1350 nm": 3.0}, "mean_interband_ε2_from_800_to_2500_nm": 33}, "structure": {"cell": {"a": 9.835, "b": 3.333, "c": 4.444, "beta": 111.61}, "sites": [["Au", "2a", 0, 0, 0], ["Au", "4i", 0.2181, 0, 0.7222], ["Al", "2d", 0, 0.5, 0.5]], "relaxed_in": "r²SCAN", "starting_structure": "a calculated one from the Alexandria database"}, "ground_state": {"method": "r²SCAN", "program": "dft", "energy_above_hull_meV_per_atom": 38, "magnetic_order": "none"}, "notes_on_the_results": {"notes": ["The free electrons' plasma energy is 7.25 eV (8.1 nearly perpendicular to the ab plane, 7.2 along b and 6.4 at 5° from a). The plasmon is given for light polarised in the direction in which the crystal conducts best. That polarisation's ε₁ first rises through zero at 5.15 eV, but with an ε₂ of 4.7 that is too damped to count as a plasmon. With such a loss a zero counts only if its width is under a fifth of its energy, and this one's width is more than that energy. That polarisation has no plasmon up to 21 eV.", "Up to 8 eV, the mean ε₂ of the transitions between bands has a local peak of 47 at 1.0 eV. For light polarised in the direction in which the crystal conducts best, the ε₂ of the transitions between bands is already over 1 at 0.3 eV, the lowest energy that is looked at, so no onset is given.", "At 633 nm, depending on the polarisation, the reflectance runs from 67 to 73%, a contrast of 7 points by the unrounded values.", "The absorption of a small sphere of it in water has no strong, clear peak between 0.5 and 5 eV, but rises to 83 μm² per μm³ by 5 eV. The sphere's plasmon needs ε₁ near −3.5 and a small ε₂.", "From 6.78 eV to 8 eV, the highest that is looked at, ε₁ is negative for one polarisation and positive for another, and that is the widest of several such stretches. But to count as hyperbolic it has to be larger in size than ε₂ in both, and no such range is 0.05 eV wide. Within that stretch it comes nearest at 7.35 eV, where ε is −0.44 + 4.9i at 26° from c and 0.42 + 4.7i along b.", "The remaining notes are on the crystal's structure and ground state.", "Another structure of this formula, one built by analogy with a form of Ag₃Al, in space group R3, lies 9 meV per atom below the crystal."]}, "run_times": {"this_property": ["r²SCAN single point with independent-particle optics (4 atoms, 960 k-points, 480-point k-mesh for the optics, 52 bands, k·p interpolation between the k-points): 40 s on 4 vCPUs (AMD EPYC)."]}}